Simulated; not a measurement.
{"formula": "Pb2Ti3O8", "space_group": "C2/m", "property": "point defect", "of": {"defect": "Tl on Pb's site"}, "method": {"name": "r²SCAN+rVV10 supercell at one k-point, searched from several starting structures in PBEsol, corrected for its size, and set against HSE06's band edges", "program": "VASP 6.6.1, with our DFT code for the band edges and the permittivity, and pydefect 0.10.1 for the correction", "known_error": "Twenty-four acceptors' levels were 0.26 eV from measured ones on average, and mostly too deep; formation energies were 0.5 eV off for Schottky and Frenkel pairs, nearly all in halides, and a like calculation of neutral oxygen vacancies was 0.8 eV off."}, "notes": ["Charges from +1 to −1 were calculated, in a supercell of 65 atoms whose images lie 9.7 Å apart. There, at one mean-value k-point, away from Γ, VASP relaxed nine defect structures with PBEsol, and then, with r²SCAN+rVV10, the best at each charge that the defect held. A relaxation stops, often at its first step in the second functional, once it is predicted to gain under 4 meV more in the first or 8 meV in the second, and that gain is counted. One that runs out of steps may have up to 50 meV left. The size correction (after Kumagai and Oba) uses a static permittivity of 27 to 83 by axis.", "Spin–orbit coupling is left out, and could move a level in the 6p shell of Tl by half an eV or more, though hardly one in its 6s shell.", "Only the nearest neighbours are listed, so longer bonds may be left out. In such a compound of Pb and Ti, HSE06's gap may be too wide as well as too narrow, and the levels' depths err with it. The edges' error also passes into the formation energies of charged states, and of those with a shallow or localised carrier.", "The remaining notes are on the crystal's structure and ground state.", "The gap in r²SCAN+rVV10 is typically 20 to 30% too narrow, by our tests."], "caution": "Some of these results are doubtful; see the notes after them.", "structure": {"cell": {"a": 12.214, "b": 5.999, "c": 5.133, "beta": 109.71}, "sites": [["Pb", "4i", 0.2933, 0, 0.8368], ["Ti", "2a", 0, 0, 0], ["Ti", "4h", 0, 0.2591, 0.5], ["O", "4i", 0.0874, 0, 0.3974], ["O", "4i", 0.4022, 0, 0.5365], ["O", "8j", 0.0905, 0.2273, 0.8908]], "relaxed_in": "r²SCAN+rVV10", "starting_structure": "a calculated one, made by putting other elements into a structure from the Materials Project or the Crystallography Open Database and relaxing it with the learned potential PET-OMat"}, "values": {"host_band_gap_eV": 2.81, "stable_charges": [1, -1], "transition_levels": [{"charges": "+1/-1", "above_valence_band_eV": 0.81, "below_conduction_band_eV": 2.01}], "formation_energy_with_fermi_level_at_valence_band_top_eV": {"+1": -0.29, "-1": 1.32}, "formation_energy_with_fermi_level_in_mid_gap_eV": -0.08, "growth_for_these_energies": {"favours_the_defect": "most", "chemical_potentials_from_elements_at_0_K_eV": {"Tl": -0.71, "Pb": -1.75}, "in_equilibrium_with": ["the phases into which the crystal would decompose, in its place", "O₂ gas at 1000 K and 1 bar", "solid PbTi₃O₇ from the Materials Project", "solid Tl₂Ti₆O₁₃ (structure by analogy)"]}}, "ground_state": {"method": "r²SCAN+rVV10", "program": "our DFT code", "energy_above_hull_meV_per_atom": 39, "magnetic_order": "none"}, "notes_on_the_results": {"notes": ["Aligned by the mean electrostatic potential, HSE06's valence-band top lies 0.37 eV below r²SCAN+rVV10's, and its conduction-band bottom 0.57 eV above r²SCAN+rVV10's, whose gap is 1.87 eV with the supercell's settings. These values leave out spin–orbit coupling, which narrows the ground state's gap by 0.06 eV. Unless it is said below, a deep level stays put while those edges move, so its depth changes by that edge's shift.", "The level (+1/−1) takes more than one electron at once (negative U), and there the charge 0 lies 0.20 eV higher with its hole self-trapped (and its self-interaction taken out).", "At a charge of −1, it has 6 O at 2.47 to 2.98 Å, where Pb had 6 O at 2.30 to 2.92 Å. At a charge of +1, it has 6 O at 2.25 to 2.46 Å, where Pb had 4 O at 2.30 to 2.75 Å.", "These energies put the crystal 39 meV per atom above its competing phases of other formulas, so it is taken as level with them, which narrows the chemical potentials' range or fixes them.", "The following capture's numbers are only for information, and aren't settled, since one of its two states is never stable. At a charge of 0 the defect can capture an electron from the conduction-band bottom, which frees 2.21 eV. The atoms then move, by 5.6 amu^½ Å in mass-weighted distance, and give 0.85 eV to phonons, so the emission peaks at 1.36 eV. Of that relaxation, 0.31 eV is the correction for the cell's size, mostly for the ions' polarisation beyond it. The motion and its forces are only those within the cell. By the forces that set off that motion, the phonons' mean energy is 53 meV, and so the Huang–Rhys factor is 16. That makes the band 0.50 eV wide at half its height in the cold, and 0.57 eV at 300 K. The two states' parabolas cross 0.54 eV up, which is the classical barrier to capture without light. Any error in HSE06's gap passes into these energies. This capture is at the level (0/−1), 0.61 eV above the valence-band top and 2.21 eV below the conduction-band bottom. That isn't among the levels above, since the state at a charge of 0 misses being stable by 0.20 eV where it comes nearest. In that state the hole traps itself. 38% of its orbital is on one Tl, with 15% in all on two O nearby. The Tl's 3 bonds to O, of 2.48 Å, shorten by between 0.08 and 0.13 Å. The Tl moves 0.22 Å relative to those neighbours.", "With the Fermi level at the valence-band top, the formation energy is 0.71 eV at a charge of 0. By these runs that charge is never stable.", "O₂ is taken as no richer than at 1000 K and 1 bar, and all else is at 0 K. With the Fermi level less than 0.29 eV above the valence-band top, or less than 1.49 eV below the conduction-band bottom, its energy is below zero, so it would form until it had pushed the Fermi level back."]}, "run_times": {"this_property": ["Our DFT code, r²SCAN single point, 2 runs (13 atoms): 8 s (60 k-points) and 14 s (240 k-points) on 4 vCPUs (Intel Xeon 6975P-C).", "Our DFT code, r²SCAN single point with band energies, 3 runs (13 atoms): from 10 s (60 k-points, bands at 10 k-points) to 32 s (60 k-points, bands at 116 k-points) on 4 vCPUs, summing to 56 s.", "Our DFT code, HSE06 single point (13 atoms, 60 k-points): 39 s on 16 vCPUs (AMD EPYC).", "Our DFT code, r²SCAN DFPT Γ-point phonons, permittivity and Born charges with their ground state (13 atoms, 84 k-points, further k-points of its own for the field's response): 1.9 min on 4 vCPUs (Intel Xeon Platinum 8488C).", "pydefect, finite-size charge corrections, 13 runs: 2 to 3 s each on 4 vCPUs (AMD EPYC), summing to 30 s.", "Its runs, timed or not, include those on the perfect crystal, and any on an element, but not those behind its hull of competing phases."]}}